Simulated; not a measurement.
{"formula": "Tl3AsBr6", "space_group": "P2_1/c", "property": "electric field gradients and quadrupole couplings", "method": {"name": "r²SCAN+rVV10", "program": "dft", "known_error": "In our tests on 74 crystals, 83 quadrupole couplings of various elements lay typically 10% from the measured ones, and within 25% four times in five, though small ones can be far off."}, "notes": ["The gradients are for atoms at rest. Vzz is the tensor's principal value of largest size. A coupling is the size of eQVzz/h, for the isotope's tabulated quadrupole moment Q (Stone, IAEA, INDC(NDS)-0833, 2021). A site's number counts its element's sites in the structure's order.", "Spin–orbit coupling is left out, which can move the gradients at and beside Tl. In our tests it moved some heavy elements' by next to nothing, and Bi's in Bi₂Se₃ by over half.", "We haven't compared a gradient at Tl1 and Tl2 with measurement, so the known error doesn't cover it.", "The remaining notes are on the crystal's structure and ground state.", "Without spin–orbit coupling, the gap in r²SCAN+rVV10 of a halide of Tl or Pb is typically about 10% too narrow.", "With spin–orbit coupling a gap in r²SCAN+rVV10 is usually too narrow, so it needn't be nearer the real one than the gap without."], "caution": "Some of these results are doubtful; see the notes after them.", "values": {"sites": {"Tl1": {"Vzz_1e21_V_per_m2": 5.81, "asymmetry": 0.5}, "Tl2": {"Vzz_1e21_V_per_m2": -4.37, "asymmetry": 0.88}, "As": {"Vzz_1e21_V_per_m2": -0.69, "asymmetry": 0.48, "isotope": "75As", "quadrupole_coupling_size_MHz": 5.16, "highest_NQR_line_MHz": 2.67}, "Br1": {"Vzz_1e21_V_per_m2": 27.9, "asymmetry": 0.11, "Vzz_axis": "towards a neighbouring As", "isotope": "79Br", "quadrupole_coupling_size_MHz": 208, "highest_NQR_line_MHz": 104}, "Br2": {"Vzz_1e21_V_per_m2": 31.4, "asymmetry": 0.12, "Vzz_axis": "towards a neighbouring As", "isotope": "79Br", "quadrupole_coupling_size_MHz": 234, "highest_NQR_line_MHz": 117}, "Br3": {"Vzz_1e21_V_per_m2": 26.9, "asymmetry": 0.34, "Vzz_axis": "towards a neighbouring As", "isotope": "79Br", "quadrupole_coupling_size_MHz": 200, "highest_NQR_line_MHz": 102}}}, "structure": {"cell": {"a": 7.141, "b": 8.446, "c": 12.537, "beta": 120.37}, "sites": [["Tl", "2a", 0, 0, 0], ["Tl", "4e", 0.1949, 0.0963, 0.7514], ["As", "2d", 0.5, 0, 0.5], ["Br", "4e", 0.1438, 0.1545, 0.4571], ["Br", "4e", 0.293, 0.7231, 0.433], ["Br", "4e", 0.4068, 0.0529, 0.2698]], "relaxed_in": "r²SCAN+rVV10", "starting_structure": "a calculated one from the Alexandria database"}, "ground_state": {"method": "r²SCAN+rVV10", "program": "dft", "energy_above_hull_meV_per_atom": 26, "magnetic_order": "none"}, "notes_on_the_results": {"notes": ["By Löwdin's projections, Br1's p orbital along the axis of Vzz holds 1.59 electrons, and the two across it 1.85 each on average; Br2's p orbital along the axis of Vzz holds 1.57 electrons, and the two across it 1.87 each on average; Br3's p orbital along the axis of Vzz holds 1.59 electrons, and the two across it 1.85 each on average. These counts move charge from anions to cations, so they compare only between sites with like neighbours, and to about 0.03 electron. In our tests such counts followed large changes of a gradient, but not always those of about 10%.", "Where the asymmetry is near 1, Vzz's sign and axis say little.", "The remaining notes are on the crystal's structure and ground state.", "The crystal lies 26 meV per atom above another structure of this formula, one built by analogy with a form of Tl₃BiCl₆, in space group P4_2/m."]}, "run_times": {"this_property": ["r²SCAN+rVV10 single point with electric field gradients (20 atoms, 72 k-points): 13 s on 16 vCPUs (Intel Xeon).", "r²SCAN+rVV10 single point (20 atoms, 72 k-points): 34 s on 16 vCPUs (Intel Xeon).", "Together these used 13 vCPU-minutes."]}}